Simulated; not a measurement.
{"formula": "Ba6IrAu3", "space_group": "P2_1/c", "property": "relaxed structure and formation energy", "method": {"name": "r²SCAN", "program": "our DFT code", "known_error": "On alloys and other crystals with few anions or none in our tests, it missed measured formation enthalpies by 0.05 eV per atom and volumes by 1.5% on average. Its competing phases and elements may have used any of our builds. Put on one zero, their energies agreed within 0.13 meV per atom in nine of ten, but about one magnetic run in fifty ended in another state."}, "notes": ["The values with spin–orbit coupling rest on a further run, with no atom moved. All the others leave it out. In our tests on six compounds, our DFT code and VASP differed by 0.01 eV per atom on average in the coupling's effect on the formation energy.", "The hull is built from a list of measured and predicted phases of these elements, in the same method. Most of those were relaxed by a learned potential and then loosely by DFT, which in a few left the potential's cell as it was.", "In our tests the cohesive energies of 22 transition metals missed by 0.4 eV per atom on average, and a compound carries its elements' errors in proportion.", "The states at the Fermi level are averaged over about 0.1 eV.", "A label such as Ba1 counts that element's sites, in the structure's order.", "The formation energy is relative to bcc Ba, fcc Ir and fcc Au.", "Our list of phases has no other structure of this formula, so none was compared."], "values": {"formation_energy_eV_per_atom": -0.551, "energy_above_hull_meV_per_atom": 14, "cohesive_energy_eV_per_atom": 3.51, "band_gap_eV": 0.0, "states_at_fermi_level_per_eV_per_atom": 0.57, "unenhanced_sommerfeld_coefficient_mJ_per_K2_per_mol_of_atoms": 1.34, "density_g_per_cm3": 6.72, "volume_Å3_per_atom": 39.73, "magnetic_order": "none", "formation_energy_with_spin_orbit_eV_per_atom": -0.529, "band_gap_with_spin_orbit_eV": 0.0, "states_at_fermi_level_with_spin_orbit_per_eV_per_atom": 0.59, "dimensions_of_bonding": 3, "is_polar": false, "nearest_neighbours_Å": {"Ba–Ir": 2.99, "Ba–Au": 3.23}, "neighbours": {"Ba1": "1 Ir at 3.02 Å and 3 Au (1 at 3.34, 1 at 3.35 and 1 at 3.42 Å)", "Ba2": "1 Ir at 3.09 Å and 3 Au (1 at 3.23, 1 at 3.44 and 1 at 3.49 Å)", "Ba3": "1 Ir at 2.99 Å and 4 Au at 3.27 to 3.89 Å", "Ir": "6 Ba (2 at 2.99, 2 at 3.02 and 2 at 3.09 Å) [octahedron]", "Au1": "6 Ba (2 at 3.23, 2 at 3.27 and 2 at 3.35 Å) [octahedron, angles 84 to 96°]", "Au2": "7 Ba at 3.34 to 3.89 Å"}, "lowest_mixture_of_other_formulas": [{"formula": "BaAu", "space_group": "Pnma", "share_of_atoms": 0.6, "formation_energy_eV_per_atom": -0.789, "structure_is_from": "the Materials Project"}, {"formula": "Ba4Ir", "space_group": "Cmmm", "share_of_atoms": 0.325, "formation_energy_eV_per_atom": -0.211, "structure_is_from": "OQMD"}, {"formula": "Ba8Ir7", "space_group": "P-6m2", "share_of_atoms": 0.075, "formation_energy_eV_per_atom": -0.312, "structure_is_from": "our own calculations"}], "energy_above_that_mixture_meV_per_atom": 14}, "structure": {"cell": {"a": 7.931, "b": 8.618, "c": 13.738, "beta": 122.19}, "sites": [["Ba", "4e", 0.0891, 0.0551, 0.2401], ["Ba", "4e", 0.2454, 0.6966, 0.0786], ["Ba", "4e", 0.3723, 0.1724, 0.0632], ["Ir", "2a", 0, 0, 0], ["Au", "2d", 0.5, 0, 0.5], ["Au", "4e", 0.3113, 0.1046, 0.7659]], "relaxed_in": "r²SCAN", "before_relaxation": {"source": "a calculated one from the Alexandria database", "space_group": "P2_1/c", "cell": {"a": 7.981, "b": 8.728, "c": 13.92, "beta": 122.3}, "sites": [["Ba", "4e", 0.0893, 0.0532, 0.2412], ["Ba", "4e", 0.2407, 0.6949, 0.0768], ["Ba", "4e", 0.3772, 0.172, 0.0643], ["Ir", "2a", 0, 0, 0], ["Au", "2d", 0.5, 0, 0.5], ["Au", "4e", 0.3114, 0.1069, 0.7628]]}}, "notes_on_the_results": {"notes": ["DFT reaches this structure both by itself and after a learned potential has taken the relaxation's first steps. No distortion of lower symmetry was looked for, except any that an order of spins or orbitals brings, so the crystal may be unstable against one.", "No lower state came from starting with parallel spins. The first, coarse run had moments, which died in the relaxation."]}, "run_times": {"relaxation_and_ground_state": ["The learned potential PET-MAD, first guess at the structure, which DFT may not use (20 atoms): 13 s on 4 vCPUs (AMD EPYC).", "Our DFT code, r²SCAN single point, 2 runs (20 atoms, 12 k-points, spin-polarised): 1.9 to 2.3 min each on 4 vCPUs (Intel Xeon).", "Our DFT code, r²SCAN single point, 3 runs (20 atoms, 48 k-points, light settings): from 9 s to 61 s (spin-polarised) on 16 vCPUs, summing to 1.7 min.", "Our DFT code, r²SCAN relaxation, 3 runs (20 atoms): from 54 s (24 k-points, spin-polarised, 4 steps) to 1.9 min (60 k-points, spin-polarised, 6 steps) on 16 vCPUs (Intel Xeon), summing to 3.8 min.", "Our DFT code, r²SCAN single point with band energies (20 atoms, 60 k-points, bands at 124 k-points): 77 s on 16 vCPUs (Intel Xeon).", "Our DFT code, r²SCAN single point with density of states (20 atoms, 30 k-points, 240-point k-mesh for the density of states): 23 s on 16 vCPUs (AMD EPYC).", "Our DFT code, r²SCAN+SOC single point with density of states (20 atoms, 30 k-points, 240-point k-mesh for the density of states): 13 min on 16 vCPUs (AMD EPYC).", "Together these used 5.8 vCPU-hours."]}}